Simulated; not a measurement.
{"material": "amorphous Sr₀.₈B₀.₂O₁.₁ on GaN", "family": "amorphous insulators on GaN and silicon carbide", "design": {"channel": "GaN", "host": "Sr", "guest": "B", "share": 0.2, "nitrogen": 0}, "what": "one cell of amorphous Sr₀.₈B₀.₂O₁.₁", "formula": "Sr40B10O55", "method": "Quenched from the melt with the learned potential PET-MAD, which also gave the vibrations, and relaxed with its cell in r²SCAN (our DFT code). The gap with vibrations is from one snapshot, so its difference from the gap at rest is noisy. A gap is at Γ. It passes over one filled level for every 20 anions, and up to as many empty ones that are spread over fewer than ten atoms. Our DFT code is version 0.2.0, and VASP is version 6.6.1, in our patched build r10. PET-MAD gives forces in two ways, as the gradient of its energy and by a quicker direct prediction, which needn't agree with it. This cell was quenched with the gradient, and the glasses in the method's own check against measurements with the direct forces. The optical permittivity is from r²SCAN in VASP.", "check_against_measurements": {"summary": "Barriers for holes were compared with 18 photoemission values from three groups, mostly of simple oxides on GaN. A change of insulator within one group's values was 0.63 eV off, against 1.03 eV for predicting no change, but among the metal oxides alone it was hardly better than predicting no change. Barriers for electrons failed the same check (1.6 eV off, no better than no change), and oxynitrides, the interface's own dipole and the other properties are unchecked.", "properties": {"barrier for holes": {"bar": "missed, with an error in a change of 0.63 eV, where 0.5 was allowed and predicting no change gives 1.03", "least_change_taken_as_resolved": "0.65 eV"}}, "failed": {"barrier for electrons": "an error in a change of 1.63 eV, against a bar of 0.50 and 1.60 for predicting no change"}}, "known_limit": "Against 12 measured cases on GaN and SiC, ten of this method's conduction edges were within about 0.8 eV, as often high as low. MgO's was about 3 eV too low, and that of an oxide of Al and Ti 1.5 eV too high. So a change in the barrier for electrons between insulators was no better than predicting none.", "caveats": ["By our own rule, a cell is partly crystallised if its cations' strongest Bragg peak is over half a perfect crystal's. Glassy ones have 0.15 to 0.4 of it, and some lie between.", "The hybrid's gaps of these glasses can miss those of real films by about 2 eV either way. Silica's is 9.9 eV against a measured 8.9 (Afanas'ev and Stesmans, 2000), and MgO's barriers on GaN are 2.3 eV for holes and 0.1 for electrons, against a measured 1.2 and 2.8 (Supardan and colleagues, 2019)."], "quench_ps": 13.8, "partly_crystallised": false, "density_g_cm3": 4.153, "optical_permittivity_zz": 3.092, "gap_ev": {"r2scan": 3.168, "hse06": 4.107, "dielectric_dependent_pbe0": 5.467, "dielectric_dependent_pbe0_with_vibrations": 5.425}, "cations": {"B": {"anions_around": 3.0, "median_bond_angstrom": 1.386}, "Sr": {"anions_around": 5.775, "median_bond_angstrom": 2.533}}, "largest_force_left_ev_angstrom": 0.035, "structure_from_learned_potential": {"lattice_angstrom": [[12.206, 0.0, 0.0], [0.0, 12.206, 0.0], [0.0, 0.0, 12.206]], "sites_fractional": [["O", 0.0658, 0.3765, 0.7849], ["B", 0.0776, 0.4907, 0.7755], ["Sr", 0.4554, 0.631, 0.0728], ["Sr", 0.5774, 0.9713, 0.5465], ["B", 0.1675, 0.0295, 0.2387], ["Sr", 0.5385, 0.3236, 0.5389], ["O", 0.854, 0.9096, 0.0425], ["O", 0.6581, 0.0232, 0.9036], ["O", 0.5766, 0.7002, 0.2278], ["O", 0.1701, 0.4098, 0.1832], ["O", 0.349, 0.6949, 0.6646], ["O", 0.8253, 0.5238, 0.9763], ["Sr", 0.6865, 0.7432, 0.3903], ["Sr", 0.147, 0.2539, 0.9189], ["O", 0.7122, 0.319, 0.6627], ["Sr", 0.3536, 0.1262, 0.3699], ["B", 0.8197, 0.9513, 0.5032], ["Sr", 0.2556, 0.417, 0.3797], ["B", 0.2142, 0.9669, 0.9008], ["Sr", 0.0237, 0.2659, 0.215], ["O", 0.8996, 0.4887, 0.217], ["O", 0.1729, 0.5287, 0.7262], ["O", 0.6579, 0.5596, 0.4525], ["O", 0.226, 0.0395, 0.5083], ["O", 0.3136, 0.703, 0.2039], ["B", 0.1729, 0.1394, 0.5218], ["Sr", 0.3805, 0.4955, 0.7543], ["O", 0.7603, 0.8652, 0.5518], ["O", 0.9185, 0.8464, 0.7709], ["Sr", 0.8759, 0.2048, 0.5983], ["O", 0.0892, 0.1528, 0.5967], ["O", 0.1639, 0.7176, 0.3295], ["Sr", 0.4451, 0.8399, 0.2715], ["Sr", 0.6644, 0.1566, 0.3408], ["O", 0.8428, 0.7501, 0.2704], ["Sr", 0.7829, 0.3585, 0.1121], ["O", 0.9997, 0.5587, 0.8161], ["Sr", 0.7443, 0.5108, 0.62], ["Sr", 0.1653, 0.8172, 0.1271], ["O", 0.232, 0.9164, 0.801], ["O", 0.9348, 0.5848, 0.5119], ["Sr", 0.1906, 0.3387, 0.6318], ["O", 0.5973, 0.4739, 0.1057], ["Sr", 0.872, 0.937, 0.2342], ["Sr", 0.0227, 0.5053, 0.0481], ["O", 0.3736, 0.6316, 0.9016], ["O", 0.5799, 0.5662, 0.7122], ["O", 0.1246, 0.8109, 0.5918], ["O", 0.1797, 0.1389, 0.2213], ["Sr", 0.9368, 0.7636, 0.6022], ["Sr", 0.8466, 0.1018, 0.9655], ["O", 0.3657, 0.3981, 0.2089], ["O", 0.0686, 0.9752, 0.234], ["O", 0.2843, 0.3042, 0.0592], ["Sr", 0.7949, 0.4095, 0.3721], ["Sr", 0.91, 0.7331, 0.9258], ["Sr", 0.629, 0.2071, 0.8094], ["Sr", 0.9834, 0.6286, 0.3174], ["Sr", 0.3182, 0.0978, 0.0833], ["Sr", 0.1147, 0.9011, 0.4213], ["O", 0.6363, 0.994, 0.2193], ["O", 0.4979, 0.1363, 0.1986], ["Sr", 0.7417, 0.6299, 0.132], ["O", 0.4838, 0.9689, 0.0998], ["O", 0.9214, 0.929, 0.4616], ["O", 0.3679, 0.4379, 0.5487], ["O", 0.2119, 0.2298, 0.4634], ["Sr", 0.3228, 0.8848, 0.6258], ["O", 0.0794, 0.6915, 0.0126], ["O", 0.6254, 0.7036, 0.9639], ["B", 0.3998, 0.2749, 0.8556], ["Sr", 0.1977, 0.6329, 0.5522], ["Sr", 0.052, 0.995, 0.7306], ["Sr", 0.6639, 0.8802, 0.0444], ["O", 0.9728, 0.2926, 0.0193], ["O", 0.5085, 0.9172, 0.7186], ["O", 0.7222, 0.2829, 0.948], ["Sr", 0.4971, 0.3058, 0.0742], ["O", 0.2627, 0.9678, 0.2592], ["O", 0.9167, 0.3932, 0.538], ["O", 0.3093, 0.2966, 0.7936], ["O", 0.4828, 0.3529, 0.8678], ["O", 0.4185, 0.1749, 0.9076], ["Sr", 0.5263, 0.5019, 0.2934], ["B", 0.9829, 0.4802, 0.5134], ["B", 0.5419, 0.0351, 0.1712], ["Sr", 0.7568, 0.9478, 0.7521], ["O", 0.4953, 0.8239, 0.4558], ["O", 0.0904, 0.4696, 0.4807], ["O", 0.2695, 0.9266, 0.9908], ["O", 0.6131, 0.3421, 0.3576], ["O", 0.1473, 0.0573, 0.9087], ["O", 0.3229, 0.6119, 0.3784], ["Sr", 0.5116, 0.7279, 0.7938], ["B", 0.2714, 0.3722, 0.1485], ["O", 0.8746, 0.1088, 0.7702], ["O", 0.7713, 0.0537, 0.5026], ["B", 0.2673, 0.6752, 0.3031], ["Sr", 0.4609, 0.9857, 0.8891], ["Sr", 0.2039, 0.7043, 0.8417], ["Sr", 0.6376, 0.5011, 0.9049], ["Sr", 0.4739, 0.6292, 0.5297], ["Sr", 0.8787, 0.3716, 0.8529], ["O", 0.5095, 0.1394, 0.4805], ["O", 0.8359, 0.2357, 0.2687]]}, "structure_after_r2scan": {"lattice_angstrom": [[11.737, 0.257, -0.033], [0.257, 12.014, 0.17], [-0.033, 0.17, 12.749]], "sites_fractional": [["O", 0.075, 0.416, 0.8144], ["B", 0.0392, 0.5144, 0.7604], ["Sr", 0.4709, 0.6614, 0.0673], ["Sr", 0.5832, 0.9634, 0.5471], ["B", 0.1678, 0.0249, 0.2424], ["Sr", 0.5307, 0.3148, 0.5317], ["O", 0.8752, 0.9047, 0.0436], ["O", 0.65, 0.0247, 0.8933], ["O", 0.5967, 0.699, 0.2295], ["O", 0.1544, 0.4322, 0.2161], ["O", 0.3553, 0.7036, 0.6708], ["O", 0.8466, 0.5234, 0.9818], ["Sr", 0.7278, 0.7247, 0.3959], ["Sr", 0.1578, 0.258, 0.9176], ["O", 0.7009, 0.3061, 0.6426], ["Sr", 0.3465, 0.1262, 0.3632], ["B", 0.8212, 0.9249, 0.5166], ["Sr", 0.264, 0.4198, 0.3927], ["B", 0.201, 0.9678, 0.9047], ["Sr", 0.0173, 0.2673, 0.2165], ["O", 0.8924, 0.4693, 0.2194], ["O", 0.1221, 0.5805, 0.7185], ["O", 0.6547, 0.5483, 0.4538], ["O", 0.2187, 0.0391, 0.4963], ["O", 0.3221, 0.7008, 0.2066], ["B", 0.1762, 0.1433, 0.5249], ["Sr", 0.3941, 0.4964, 0.7518], ["O", 0.7734, 0.8343, 0.5688], ["O", 0.926, 0.8461, 0.7809], ["Sr", 0.8746, 0.2025, 0.6003], ["O", 0.0953, 0.1562, 0.6025], ["O", 0.1713, 0.7198, 0.3327], ["Sr", 0.4624, 0.8382, 0.2779], ["Sr", 0.6525, 0.1554, 0.3269], ["O", 0.8721, 0.7342, 0.2527], ["Sr", 0.7781, 0.3497, 0.1102], ["O", 0.9248, 0.5407, 0.7441], ["Sr", 0.7525, 0.4987, 0.6214], ["Sr", 0.1509, 0.8093, 0.1284], ["O", 0.236, 0.9278, 0.8078], ["O", 0.9122, 0.5824, 0.4868], ["Sr", 0.1742, 0.35, 0.6336], ["O", 0.5878, 0.4819, 0.101], ["Sr", 0.8656, 0.9306, 0.2318], ["Sr", 0.0427, 0.4911, 0.0475], ["O", 0.3987, 0.6286, 0.8984], ["O", 0.5898, 0.5632, 0.7181], ["O", 0.1191, 0.8228, 0.594], ["O", 0.1793, 0.138, 0.2297], ["Sr", 0.9493, 0.7238, 0.6387], ["Sr", 0.9106, 0.0826, 0.9615], ["O", 0.3557, 0.3854, 0.2211], ["O", 0.0654, 0.9753, 0.2345], ["O", 0.2463, 0.3439, 0.0688], ["Sr", 0.7898, 0.4008, 0.3755], ["Sr", 0.9028, 0.7339, 0.9338], ["Sr", 0.6476, 0.2114, 0.8103], ["Sr", 0.0086, 0.5974, 0.3084], ["Sr", 0.3104, 0.0888, 0.089], ["Sr", 0.0971, 0.8964, 0.4205], ["O", 0.6385, 0.9911, 0.2099], ["O", 0.4914, 0.1377, 0.1851], ["Sr", 0.7602, 0.6254, 0.1359], ["O", 0.4833, 0.9674, 0.0924], ["O", 0.888, 0.9089, 0.4306], ["O", 0.3539, 0.4519, 0.5645], ["O", 0.2202, 0.2377, 0.4763], ["Sr", 0.3162, 0.8971, 0.6306], ["O", 0.0909, 0.6795, 0.9985], ["O", 0.6453, 0.7182, 0.9603], ["B", 0.387, 0.2719, 0.8529], ["Sr", 0.2123, 0.6407, 0.5526], ["Sr", 0.0508, 0.9907, 0.7218], ["Sr", 0.6749, 0.8944, 0.0343], ["O", 0.978, 0.2768, 0.0219], ["O", 0.5052, 0.927, 0.7147], ["O", 0.7124, 0.3122, 0.9424], ["Sr", 0.4739, 0.3219, 0.0676], ["O", 0.2682, 0.9607, 0.2575], ["O", 0.9304, 0.3884, 0.5365], ["O", 0.3046, 0.296, 0.7786], ["O", 0.4779, 0.3387, 0.8653], ["O", 0.3751, 0.1817, 0.924], ["Sr", 0.5222, 0.513, 0.287], ["B", 0.9791, 0.4856, 0.5056], ["B", 0.54, 0.034, 0.1612], ["Sr", 0.7581, 0.9555, 0.7477], ["O", 0.52, 0.8153, 0.4528], ["O", 0.0944, 0.4877, 0.4831], ["O", 0.2549, 0.9228, 0.9929], ["O", 0.5996, 0.3408, 0.3559], ["O", 0.1191, 0.0536, 0.9093], ["O", 0.3426, 0.6143, 0.3786], ["Sr", 0.5269, 0.7338, 0.7883], ["B", 0.2524, 0.388, 0.1681], ["O", 0.8754, 0.1247, 0.7768], ["O", 0.7897, 0.0293, 0.5534], ["B", 0.2787, 0.6771, 0.3049], ["Sr", 0.4508, 0.9931, 0.8807], ["Sr", 0.2176, 0.7118, 0.8453], ["Sr", 0.6422, 0.5104, 0.9125], ["Sr", 0.4882, 0.6332, 0.533], ["Sr", 0.8821, 0.3675, 0.8627], ["O", 0.511, 0.1291, 0.4664], ["O", 0.8299, 0.2257, 0.2687]]}, "run_times": ["r²SCAN and HSE06 on the channel's crystal in our DFT code (4 atoms): 11 s on 16 vCPUs (Intel Xeon).", "melt and quench of the insulator on the channel with PET-MAD, 10 runs (282 atoms): 996 to 1,590 s each on 16 vCPUs (AMD EPYC).", "r²SCAN relaxation of the stack in our DFT code, 10 runs (372 atoms): 498 to 1,105 s each on 16 vCPUs (AMD EPYC, Intel Xeon).", "melt, quench and vibrations of the glass with PET-MAD, on its energy's gradient, 6 runs (105 atoms): 4,225 to 4,439 s each on 4 vCPUs (AMD EPYC).", "r²SCAN relaxation of the glass in our DFT code, 6 runs (105 atoms): 137 to 455 s each on 16 vCPUs (AMD EPYC, Intel Xeon).", "levels of the glass in our DFT code, once with HSE06 and twice with dielectric-dependent PBE0, 6 runs (105 atoms): 234 to 678 s each on 16 vCPUs (AMD EPYC, Intel Xeon)."]}